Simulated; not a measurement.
{"formula": "RbAgVTe3", "space_group": "P2_1/m", "property": "relaxed structure and formation energy", "method": {"name": "r²SCAN+rVV10", "program": "dft"}, "notes": ["A learned potential took the relaxation's first steps, and DFT finished it. No distortion of lower symmetry was looked for, except any that an order of spins or orbitals brings, so the crystal may be unstable against one.", "The values with spin–orbit coupling rest on a further run, with no atom moved and the spins started along c. All the others leave it out.", "The hull is built from a list of measured and predicted phases of these elements, in the same method. Most of those were relaxed by a learned potential and then loosely by DFT, which in a few left the potential's cell as it was.", "In our tests the cohesive energies of 22 transition metals missed by 0.4 eV per atom on average, and a compound carries its elements' errors in proportion.", "The states at the Fermi level are averaged over about 0.1 eV.", "A label such as Te1 counts that element's sites, in the structure's order.", "The formation energy is relative to bcc Rb, fcc Ag, bcc V and trigonal Te.", "Our list of phases has no other structure of this formula, so none was compared.", "r²SCAN+rVV10 can give a metal moments that are too large, or that the real one lacks, and can choose the wrong order."], "structure": {"cell": {"a": 8.963, "b": 4.08, "c": 10.586, "beta": 113.45}, "sites": [["Rb", "2e", 0.2497, 0.25, 0.2735], ["Ag", "2e", 0.0689, 0.25, 0.6041], ["V", "2e", 0.6986, 0.25, 0.1664], ["Te", "2e", 0.116, 0.25, 0.8743], ["Te", "2e", 0.5312, 0.25, 0.8774], ["Te", "2e", 0.7286, 0.25, 0.4285]], "relaxed_in": "r²SCAN+rVV10", "before_relaxation": {"source": "a calculated one from the Alexandria database", "space_group": "P2_1/m", "cell": {"a": 9.169, "b": 4.089, "c": 10.821, "beta": 114.31}, "sites": [["Rb", "2e", 0.2487, 0.25, 0.2725], ["Ag", "2e", 0.0686, 0.25, 0.6058], ["V", "2e", 0.6982, 0.25, 0.1668], ["Te", "2e", 0.1238, 0.25, 0.8755], ["Te", "2e", 0.5298, 0.25, 0.8809], ["Te", "2e", 0.7286, 0.25, 0.4245]]}}, "values": {"formation_energy_eV_per_atom": -0.594, "energy_above_hull_meV_per_atom": 53, "cohesive_energy_eV_per_atom": 3.33, "band_gap_eV": 0.0, "states_at_fermi_level_per_eV_per_atom": 0.3, "unenhanced_sommerfeld_coefficient_mJ_per_K2_per_mol_of_atoms": 0.7, "density_g_per_cm3": 5.86, "volume_Å3_per_atom": 29.6, "magnetic_order": "antiferromagnetic", "kind_of_order_is_decided_in_this_method": true, "net_moment_μB_per_formula_unit": 0.0, "formation_energy_with_spin_orbit_eV_per_atom": -0.592, "band_gap_with_spin_orbit_eV": 0.0, "dimensions_of_bonding": 3, "is_polar": false, "nearest_neighbours_Å": {"V–Te": 2.68, "Ag–Te": 2.72, "Rb–Te": 3.61}, "neighbours": {"Rb": "8 Te at 3.61 to 3.94 Å", "Ag": "4 Te (1 at 2.72, 2 at 2.84 and 1 at 2.87 Å), 2 Ag at 2.89 Å and 2 V at 3.22 Å [AgTe₄ tetrahedron, angles 92 to 119°]", "V": "6 Te at 2.68 to 2.82 Å and 2 Ag at 3.22 Å [VTe₆ octahedron, angles 77 to 110°]", "Te1": "1 Ag at 2.72 Å, 2 V at 2.77 Å and 3 Rb (2 at 3.64 and 1 at 3.91 Å)", "Te2": "3 V (2 at 2.80 and 1 at 2.82 Å) and 2 Rb at 3.61 Å", "Te3": "1 V at 2.68 Å, 3 Ag (2 at 2.84 and 1 at 2.87 Å) and 3 Rb (2 at 3.70 and 1 at 3.94 Å)"}, "lowest_mixture_of_other_formulas": [{"formula": "VTe2", "space_group": "Pa-3", "share_of_atoms": 0.5, "formation_energy_eV_per_atom": -0.547, "structure_is_by_analogy": true}, {"formula": "RbAgTe", "space_group": "P6_3/mmc", "share_of_atoms": 0.5, "formation_energy_eV_per_atom": -0.747, "structure_is_from": "OQMD"}], "energy_above_that_mixture_meV_per_atom": 53}, "notes_on_the_results": {"notes": ["Through its 4 Te, Ag shares edges with 2 Ag and 2 V, and corners with 2 Ag (Ag–Te–Ag 92°) and 1 V. Through its 6 Te, V shares edges with 2 Ag and 4 V, and a corner with 1 Ag. That count leaves out Rb.", "It has no gap, as the valence and conduction bands overlap, by at least 0.26 eV.", "With spin–orbit coupling it has no gap, as the valence and conduction bands overlap by at least 0.39 eV. Without it there is none, as they overlap by at least 0.26 eV. The two overlaps come from different k-points, so a change in them needn't all be the coupling's."], "on_the_method": {"known_error": "On compounds with a large volume per atom in our tests, it missed measured formation enthalpies by 0.06 eV per atom and volumes by 1.7% on average. Its competing phases and elements may have used any of our builds. Put on one zero, their energies agreed within 0.13 meV per atom in nine of ten, but about one magnetic run in fifty ended in another state."}}, "run_times": {"relaxation_and_ground_state": ["The learned potential PET-OMat, first guess at the structure, which DFT may not use (12 atoms): 12 s on 4 vCPUs (AMD EPYC).", "r²SCAN+rVV10 single point (12 atoms, 32 k-points, spin-polarised): 25 s on 4 vCPUs (Intel Xeon).", "r²SCAN+rVV10 single point, 14 runs: from 9 s (12 atoms, 120 k-points, light settings) to 88 s (24 atoms, 72 k-points, spin-polarised, light settings) on 16 vCPUs (Intel Xeon), summing to 9.0 min.", "r²SCAN+rVV10 relaxation, 2 runs (120 k-points, spin-polarised): 56 s (12 atoms, 5 steps) and 2.5 min (24 atoms, 4 steps) on 16 vCPUs (Intel Xeon).", "r²SCAN+rVV10 single point with band energies, 2 runs (24 atoms, 120 k-points, spin-polarised): 57 s (bands at 19 k-points) and 3.3 min (bands at 109 k-points) on 16 vCPUs (Intel Xeon).", "r²SCAN+rVV10 single point with density of states (24 atoms, 30 k-points, 240-point k-mesh for the density of states, spin-polarised): 80 s on 16 vCPUs (Intel Xeon).", "r²SCAN+rVV10+SOC single point with density of states (24 atoms, 30 k-points, 240-point k-mesh for the density of states): 6.5 min on 16 vCPUs (Intel Xeon).", "r²SCAN+rVV10+SOC single point with band energies (24 atoms, 30 k-points, bands at 15 k-points): 3.0 min on 16 vCPUs (Intel Xeon).", "Together these used 7.4 vCPU-hours."]}}